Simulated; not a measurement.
{"formula": "Hf4AsTe5", "space_group": "C2/m", "property": "orbital make-up of the electronic states", "method": {"name": "r²SCAN+rVV10, with Löwdin's projections of the states", "program": "our DFT code", "known_error": "In our tests on 61 crystals, our DFT code and VASP agreed within 0.05 eV on a centre and 1 point on a share nine times in ten, but another choice of orbitals often changes a share by 10 to 60% of itself, and typically moves a centre by 0.1 eV, or by 0.3 for an early metal's d and 0.7 for a metal's p."}, "notes": ["Our DFT code projects the states on free atoms' orbitals, made orthogonal by Löwdin's method, and our own script averages over energy, so counts and shares are approximate.", "A shell's centre is the mean energy of the middle 80% of its filled states, over all its element's atoms, and its marks are the means around their 10% and 90% points. Its count includes its share of the bonds, so a formally empty shell has one too.", "Energies are from the Fermi level, and states are counted down to −17 eV. A shell may have gaps between its marks, so its centre is a mean and needn't be a level. Weight in a distant band can pull a mark far out, and the centre too.", "Densities of states are of both spins, and are converged to about 5%, except beside narrow peaks and in dips. Those at the Fermi level are averaged over about 0.1 eV, so beside a steep edge they take in its tail.", "The rest of the states lies in shells that aren't named, such as most elements' outer s, or in no orbital, as between the atoms. Most metals' empty p shells aren't projected on, so their neighbours' counts and shares take in part of that weight.", "These states are calculated without spin–orbit coupling, which would split Hf 5d and Te 5p."], "values": {"filled_shells": {"Hf 5d": {"electrons_per_atom": 3.0, "centre_eV": -3.22, "lower_mark_eV": null, "upper_mark_eV": -0.5}, "As 4s": {"electrons_per_atom": 1.4, "centre_eV": -12.53, "lower_mark_eV": -13.4, "upper_mark_eV": -10.6}, "As 4p": {"electrons_per_atom": 3.8, "centre_eV": -4.65, "lower_mark_eV": -6.1, "upper_mark_eV": -3.0}, "Te 5s": {"electrons_per_atom": 1.7, "centre_eV": -11.6, "lower_mark_eV": -12.4, "upper_mark_eV": -8.7}, "Te 5p": {"electrons_per_atom": 4.4, "centre_eV": -3.19, "lower_mark_eV": -5.2, "upper_mark_eV": -1.3}}, "states_at_the_fermi_level_per_eV_per_atom": 0.3, "mean_states_per_eV_per_atom_in_ranges_from_the_fermi_level": {"−1.5 to 0 eV": 0.38, "−0.3 to 0 eV": 0.34, "0 to 0.3 eV": 0.29, "0 to 1.5 eV": 0.44}, "shares_at_the_fermi_level_percent": {"Hf 5d": 73, "Te 5p": 20, "As 4p": 1, "Te 5s": 1, "the rest": 5}, "states_at_the_fermi_level_per_eV_per_atom_of_its_element": {"Hf 5d": 0.55, "As 4s": 0.005, "As 4p": 0.032, "Te 5s": 0.004, "Te 5p": 0.12}}, "structure": {"cell": {"a": 17.416, "b": 3.895, "c": 8.012, "beta": 102.37}, "sites": [["Hf", "4i", 0.1534, 0, 0.0741], ["Hf", "4i", 0.5, 0, 0.2245], ["As", "2a", 0, 0, 0], ["Te", "2c", 0, 0, 0.5], ["Te", "4i", 0.3291, 0, 0.1827], ["Te", "4i", 0.3336, 0, 0.6606]], "relaxed_in": "r²SCAN+rVV10", "starting_structure": "a calculated one from the Alexandria database"}, "ground_state": {"method": "r²SCAN+rVV10", "program": "our DFT code", "energy_above_hull_meV_per_atom": 40, "magnetic_order": "none"}, "notes_on_the_results": {"notes": ["Part of Hf 5d lies far down, among the s bands, which pull its lower mark down to −8.8 eV, so that isn't given as a value.", "Within 1.5 eV of the Fermi level the density of states, per eV and atom and averaged over about 0.1 eV, is highest (0.99) at the upper end of that range. Within 1.5 eV of the Fermi level it is lowest (0.27) at +0.75 eV."]}, "run_times": {"this_property": ["Our DFT code, r²SCAN+rVV10 single point with density of states (10 atoms, 405 k-points, 2,601-point k-mesh for the density of states): 2.5 min on 16 vCPUs (AMD EPYC)."]}}